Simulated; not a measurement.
{"property": "formation energy and charge levels of a defect in a 2D semiconductor or insulator", "host": "monolayer WSSe (Janus 2H)", "formula": "WSSe", "defect": "an adatom of Sb on the Se face", "symbol": "Sb_ad", "series": ["Adatoms on the Se face, in monolayer WSSe, with what is put in changing", "Monolayers with Sb as an adatom, with the host changing"], "method": "Plane-wave PAW DFT in our DFT code, on a free-standing monolayer that repeats only in its plane, with no symmetry and no vibrations. r²SCAN+rVV10 made 112 rough relaxations in a cell of 48 sites at one k-point, from different sites, remade bonds, random moves and net spins, and from the lowest neutral shapes among 120 relaxations in a learned potential. The search had no starts from the learned potential PET-MAD. In 3,051 other cases its starts gave a neutral form over 0.1 eV (4% of a typical gap) below the other first starts' in 1.0%, and such a form of another defect in 2.4%. That test covered only neutral states. r²SCAN+rVV10 relaxed the lowest few at each charge in the main cell of 108 sites at Γ, and HSE06, which has no dispersion here, relaxed the lowest few of those, and each charge's shape at the next. r²SCAN+rVV10 also tried HSE06's lowest. rev-vdW-DF2 relaxed only r²SCAN+rVV10's lowest, or failing that HSE06's. Each of these three functionals has its own lattice, which is held. Forces were brought under 0.025 eV/Å. The charges from −2 to +2 were tried. The screened hybrid is a single point on HSE06's structure. It is r²SCAN with a share of exact exchange that follows the sheet's calculated screening, from 7% at short range to 100% at long range. Spin–orbit coupling is only in the values that name it, which are single points with any moment along the normal. Each listed charge's lowest state in the main cell was tested by our DFT code's search for lower electronic states. A charged cell is corrected to a lone defect by our own form of the dielectric-slab correction (after Komsa and others, Phys. Rev. X 4, 031044), with r²SCAN+rVV10's static polarisabilities and the far atoms' potentials.", "lab_check_and_known_error": "This kind missed its lab check for levels, sites and ionisation energies, and passed it for the type of doping. The levels were measured by tunnelling in Mo and W dichalcogenides on substrates, while these sheets are free, and are themselves uncertain by 0.1 to 0.35 eV. With spin–orbit shifts added, HSE06's one-electron levels missed 21 measured depths by 0.30 eV on average (14% of the gap, against a mark of 10%), mostly by being shallower, and ordered 87% of clearly different pairs rightly. Its charge transition levels missed 12 by 0.29 eV (15%), the screened hybrid's by 0.27 (14%), and both ordered only 55% rightly. HSE06 had the measured type of doping in 24 of 26 cases, and the site, shape or spin in 10 of 14, some of them measured on thicker crystals, and two hosts' ionisation energies missed by 3% on average. Before doubtful measurements were set aside those were 25 of 29, 10 of 15 and, for three hosts, 6%. No formation energy was checked against a measurement. In r²SCAN+rVV10, and mostly in Mo and W dichalcogenides, a cell about twice as large moved formation energies and levels by 0.02 eV on average (under 1% of the mean energy or gap), though a shallow carrier's can move by 0.2. In that functional VASP repeated 49 formation energies to 0.02 eV on average (0.7% of their mean size), and 99 levels to under 0.01 eV (0.3% of the gap). In 59 cases from across this kind, a search with three times the starts found an HSE06 state that was over 0.1 eV lower (4% of a typical gap) at 10 of 195 charges, by up to 0.85 eV, though at none in a Mo or W dichalcogenide.", "definitions": "A defect counts as named while its guests stay near their sites and no other atom leaves its own by most of a bond. Other defects of the same atoms, such as swaps, weren't searched in full. Charge transition levels are thermodynamic, between the lowest shapes and spins found at each charge, and include the weakly screened energy of charging a sheet in vacuum. Of the band gaps, only the screened hybrid's and G₀W₀'s have that energy too, so a level just beyond another method's edge (a negative depth) can be inside a free sheet's gap. The screened hybrid's depths can be a few tenths of an eV too large, as its gap is mostly wider than G₀W₀'s and lacks spin–orbit coupling. A substrate or a dielectric would narrow the gap, and make donors and acceptors shallower. A carrier spreads over the cell if its mean weight on the outer half of the atoms is over 60% of that on all. A charge that is only such a carrier isn't counted, and a method that doesn't hold a charge has no value for its levels. A defect that is positive at mid-gap acts as a donor, and one that is negative as an acceptor, while a neutral one may still be a deep trap. There two charges are given where a level lies within 0.1 eV, and a neutral defect's spread carrier counts as given up. The screening length is 2π times the in-plane polarisability. One-electron levels are Kohn–Sham eigenvalues above that method's valence band, aligned by the far atoms with no charge correction. They're among the ten bands on either side of the last filled one, less those that spread over the cell. Without spin or spin–orbit coupling each holds two electrons. HSE06's solid reservoirs have r²SCAN+rVV10's cells, which are scaled to its own minimum unless they hold layers, chains or molecules. In a limit that is rich in one of the host's elements, the monolayer sets the other's, and no further compound is considered. A method in which the monolayer is unstable against its elements has no such limits. Heights count from the bent sheet, and nearest atoms are in Å from the defect's middle, with z along the normal. Moments are Hirshfeld's. A small v is a vacancy.", "notes": ["Sb_ad(0) is counted, in r²SCAN+rVV10 and the runs that start from it, with another shape. There: One Sb lies 3.22 Å beyond the sheet's outer plane of atoms, in a hollow, with 3 Se at 3.72 Å. No covalent bond's length joins the Sb to the sheet.", "At the charge +2, HSE06 didn't hold a further hole at the defect.", "In r²SCAN+rVV10 the level to the charge -2 lies well inside the conduction band, and isn't listed.", "In HSE06 the charge +1 is stable over less than 0.15 eV, which is within the method's error."], "host_values": {"vacuum": "Energies count from the mean of the two faces' vacuum levels. In HSE06 that of the S face, at positive z, lies 0.74 eV above the Se face's.", "lattice_constants_Å": {"HSE06": [3.222], "r²SCAN+rVV10": [3.234], "rev-vdW-DF2": [3.238]}, "bonds_in_HSE06_Å": {"W–S": [2.41], "W–Se": [2.52]}, "band_gap_eV": {"HSE06": 2.24, "screened hybrid": 2.76, "r²SCAN+rVV10": 1.85, "rev-vdW-DF2": 1.74, "r²SCAN+rVV10 with spin–orbit coupling": 1.58, "G₀W₀ from r²SCAN, on HSE06's structure": 2.54}, "valence_band_from_the_vacuum_eV": {"HSE06": -5.82, "screened hybrid": -6.12, "r²SCAN+rVV10": -5.67, "rev-vdW-DF2": -5.64, "r²SCAN+rVV10 with spin–orbit coupling": -5.43}, "static_screening_length_in_r²SCAN+rVV10_Å": 41.2, "formation_energy_eV_per_formula_unit": {"HSE06": -2.31, "r²SCAN+rVV10": -2.05, "rev-vdW-DF2": -1.95}}, "formation_energy_when_neutral_eV": {"caution": "Some of these results are doubtful; see the notes after them.", "from solid Sb (R-3m)": {"HSE06": 2.46, "r²SCAN+rVV10": 2.55, "rev-vdW-DF2": 2.64}, "notes_on_the_results": {"caution": ["At the charge 0, r²SCAN+rVV10 has another shape or spin than HSE06, and rev-vdW-DF2 starts from that."]}}, "energy_released_as_the_free_neutral_atom_joins_the_sheet_eV": {"HSE06": 0.04, "r²SCAN+rVV10": 0.24, "rev-vdW-DF2": 0.29}, "charge_with_the_Fermi_level_at_mid_gap": {"HSE06": "0", "screened hybrid": "0", "r²SCAN+rVV10": "0", "rev-vdW-DF2": "0"}, "charges_stable_within_the_gap": {"HSE06": [1, 0], "screened hybrid": [1, 0, -1]}, "charge_transition_levels": [{"transition": "(+1/0)", "caution": "Some of these results are doubtful; see the notes after them.", "from_the_vacuum_eV": {"HSE06": -5.73, "screened hybrid": -5.72, "r²SCAN+rVV10": -5.64, "rev-vdW-DF2": -5.61, "r²SCAN+rVV10 with spin–orbit coupling": -5.66}, "above_the_valence_band_eV": {"HSE06": 0.08, "screened hybrid": 0.39, "r²SCAN+rVV10": 0.03, "rev-vdW-DF2": 0.03, "r²SCAN+rVV10 with spin–orbit coupling": -0.23}, "below_the_conduction_band_eV": {"HSE06": 2.16, "screened hybrid": 2.37, "r²SCAN+rVV10": 1.82, "rev-vdW-DF2": 1.71, "r²SCAN+rVV10 with spin–orbit coupling": 1.81}, "notes_on_the_results": {"caution": ["At the charge 0, r²SCAN+rVV10 has another shape or spin than HSE06, and rev-vdW-DF2 starts from that."]}}, {"transition": "(0/-1)", "caution": "Some of these results are doubtful; see the notes after them.", "from_the_vacuum_eV": {"HSE06": -3.49, "screened hybrid": -3.58, "r²SCAN+rVV10": -3.75, "rev-vdW-DF2": -4.15, "r²SCAN+rVV10 with spin–orbit coupling": -3.79}, "above_the_valence_band_eV": {"HSE06": 2.33, "screened hybrid": 2.54, "r²SCAN+rVV10": 1.92, "rev-vdW-DF2": 1.49, "r²SCAN+rVV10 with spin–orbit coupling": 1.64}, "below_the_conduction_band_eV": {"HSE06": -0.09, "screened hybrid": 0.23, "r²SCAN+rVV10": -0.07, "rev-vdW-DF2": 0.26, "r²SCAN+rVV10 with spin–orbit coupling": -0.06}, "notes_on_the_results": {"caution": ["At the charge 0, r²SCAN+rVV10 has another shape or spin than HSE06, and rev-vdW-DF2 starts from that."]}}], "agreement_of_the_methods": "HSE06, r²SCAN+rVV10 and rev-vdW-DF2 agree on the sign of the formation energy from the elements, and span 0.18 eV, or 7% of the largest. HSE06, screened hybrid, r²SCAN+rVV10 and rev-vdW-DF2 agree on its charge at mid-gap. From the vacuum, the 4 functionals' (+1/0) levels span 0.12 eV, or 5% of HSE06's gap. From the vacuum, the 4 functionals' (0/-1) levels span 0.66 eV, or 29% of HSE06's gap.", "states": [{"charge": 1, "method": "HSE06", "net_spin_μB": 2, "structure": "One Sb lies 2.52 Å beyond the sheet's outer plane of atoms, in line with a site of Se along the normal, with 1 Se at 2.60 Å.", "largest_moments_μB": ["Sb 1.73"], "Bader_charges_e": ["Sb +0.55"], "one_electron_levels_in_the_gap_eV": {"HSE06": ["1.39: up, empty, 45% on Sb, 24% on Se, 24% on W, 7% on S", "0.85 (×2): down, empty, 73% on Sb, 13% on Se, 11% on W", "1.79: down, empty, 39% on Sb, 29% on W, 24% on Se, 8% on S"], "r²SCAN+rVV10 with spin–orbit coupling": ["0.13: empty", "0.51: empty", "0.91: empty", "1.23: empty"]}, "charge_correction_eV": 0.91, "nearest_atoms": ["Sb 0.00 0.00 -4.14", "Se -0.01 0.01 -1.54", "Se 1.61 -2.80 -1.62", "Se 3.24 0.01 -1.62", "Se -1.63 -2.80 -1.62", "Se 1.61 2.82 -1.62", "Se -3.25 0.01 -1.62", "Se -1.63 2.82 -1.62"]}, {"charge": 0, "method": "HSE06", "net_spin_μB": 3, "structure": "One Sb lies 3.65 Å beyond the sheet's outer plane of atoms, in a hollow, with 3 Se at 4.10 Å. No covalent bond's length joins the Sb to the sheet.", "largest_moments_μB": ["Sb 2.85"], "Bader_charges_e": ["Sb +0.02"], "one_electron_levels_in_the_gap_eV": {"HSE06": ["2.18: down, empty, 48% on Sb, 24% on W, 20% on Se, 8% on S"], "r²SCAN+rVV10 with spin–orbit coupling": ["1.52: empty"]}, "nearest_atoms": ["Sb 0.00 0.00 -5.26", "Se 1.61 0.93 -1.61", "Se -1.62 0.93 -1.61", "Se 0.00 -1.87 -1.61", "Se 0.00 3.72 -1.61", "Se 3.22 -1.87 -1.61", "Se -3.23 -1.87 -1.61"], "next_states_found": [{"higher_by_eV": {"HSE06": 0.34}, "net_spin_μB": 1, "structure": "One Sb lies 2.52 Å beyond the sheet's outer plane of atoms, in line with a site of Se along the normal, with 1 Se at 2.56 Å."}]}, {"charge": -1, "method": "HSE06", "net_spin_μB": 0, "structure": "One Sb lies 2.46 Å beyond the sheet's outer plane of atoms, in line with a site of Se along the normal, with 1 Se at 2.47 Å.", "Bader_charges_e": ["Sb -0.20"], "one_electron_levels_in_the_gap_eV": {"HSE06": ["1.33 (×2): filled, 63% on Sb, 17% on W, 16% on Se"], "r²SCAN+rVV10 with spin–orbit coupling": ["0.80 (×2): filled", "1.06 (×2): filled"]}, "charge_correction_eV": 0.91, "nearest_atoms": ["Sb 0.00 0.00 -4.06", "Se 0.00 0.00 -1.59", "Se -3.20 0.01 -1.61", "Se -1.60 2.77 -1.61", "Se -1.59 -2.78 -1.61", "Se 1.61 2.77 -1.61", "Se 1.60 -2.78 -1.61", "Se 3.21 0.01 -1.61"], "next_states_found": [{"higher_by_eV": {"HSE06": 0.12}, "net_spin_μB": 2, "structure": "One Sb lies 2.91 Å beyond the sheet's outer plane of atoms, in a hollow, with 3 Se at 3.42 Å."}]}], "lowest_neutral_shapes_of_the_search": [{"method": "r²SCAN+rVV10, roughly, in the small cell", "above_the_lowest_eV": 0.0, "net_spin_μB": 3, "structure": "One Sb lies 3.22 Å beyond the sheet's outer plane of atoms, in a hollow, with 3 Se at 3.71 (×2) and 3.73 Å. No covalent bond's length joins the Sb to the sheet."}, {"method": "r²SCAN+rVV10, roughly, in the small cell", "above_the_lowest_eV": 0.21, "net_spin_μB": 1, "structure": "One Sb lies 2.50 Å beyond the sheet's outer plane of atoms, in line with a site of Se along the normal, with 1 Se at 2.54 Å."}, {"method": "r²SCAN+rVV10, roughly, in the small cell", "above_the_lowest_eV": 0.44, "net_spin_μB": 1, "structure": "One Sb lies 2.91 Å beyond the sheet's outer plane of atoms, in a hollow, with 3 Se at 3.45 Å."}, {"method": "r²SCAN+rVV10, roughly, in the small cell", "above_the_lowest_eV": 0.45, "net_spin_μB": 1, "structure": "One Sb lies 2.85 Å beyond the sheet's outer plane of atoms, leaning from its nearest atom, with 1 Se at 3.19 Å."}], "run_times": ["r²SCAN+rVV10 single point in our DFT code (48 atoms): 16 s on 4 vCPUs (AMD EPYC).", "r²SCAN+rVV10 rough relaxations of the search, up to eight in turn, in our DFT code, 20 runs (49 atoms): 90 to 6,264 s each on 4 vCPUs (AMD EPYC 9755).", "relaxations with a learned potential, and not DFT (49 atoms): 4 s on one shared H100.", "r²SCAN+rVV10 single point in our DFT code, 5 runs (108 to 109 atoms): 33 to 256 s each on 16 vCPUs (AMD EPYC, AMD EPYC 9755).", "r²SCAN+rVV10 relaxation in our DFT code, 10 runs (109 atoms): 116 to 432 s each on 16 vCPUs (AMD EPYC 9755).", "HSE06 single point in our DFT code (108 atoms): 14 s on one H200.", "HSE06 relaxation in our DFT code, 9 runs (109 atoms): 16 to 33 s each on one H100.", "HSE06 search for a lower electronic state in our DFT code, 3 runs (109 atoms): 30 to 53 s each on one H100.", "r²SCAN+rVV10 search for a lower electronic state in our DFT code, 3 runs (109 atoms): 253 to 646 s each on 16 vCPUs (AMD EPYC 9755, Intel Xeon 6975P-C).", "screened hybrid single point in our DFT code (108 atoms): 34 s on one H200.", "screened hybrid single point with a search for a lower electronic state in our DFT code, 3 runs (109 atoms): 39 to 83 s each on one H100.", "rev-vdW-DF2 single point in our DFT code (108 atoms): 26 s on 16 vCPUs (AMD EPYC).", "rev-vdW-DF2 relaxation with a search for a lower electronic state in our DFT code, 3 runs (109 atoms): 97 to 307 s each on 16 vCPUs (AMD EPYC 9755, Intel Xeon Platinum 8488C).", "r²SCAN+rVV10 spin–orbit single point in our DFT code (108 atoms): 15 s on one H200.", "r²SCAN+rVV10 spin–orbit single point with a search for a lower electronic state in our DFT code, 3 runs (109 atoms): 27 to 37 s each on one H100."]}